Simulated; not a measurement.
{"formula": "NaZnMoO4(OH)", "space_group": "Pnma", "property": "electronic permittivity and Born charges", "method": {"name": "HSE06 perturbation theory, with the ions held, on the structure from r²SCAN", "program": "dft", "known_error": "In our tests of HSE06 on 19 crystals without moments, the electronic permittivity was typically 2% from the measured one, and at worst 35% too low, but no tested crystal was molecular or hydrogen-bonded."}, "notes": ["The indices and the reflectance, at normal incidence, hold well below the gap and above the vibrations, and the polarisability is by Clausius and Mossotti's relation. A single permittivity is a mean over directions, and the single index and the reflectance follow from the mean electronic permittivity. The principal indices are listed lowest first, and the birefringence is their spread.", "Tensors have x along a and y in the plane of a and b, and a Born tensor is that of the atom at its site's listed position, with a row for each direction of the field. An element's sites are numbered in the structure's order.", "The structure's stability wasn't tested in HSE06.", "The remaining notes are on the crystal's structure and ground state.", "In a wide-gap oxide of Ti, V, Nb, Ta, Mo or W, the gap in r²SCAN is typically 0 to 15% below the measured edge of absorption, by our tests."], "structure": {"cell": {"a": 7.83, "b": 6.124, "c": 9.218}, "sites": [["Na", "4c", 0.1374, 0.25, 0.3123], ["Zn", "4a", 0, 0, 0], ["Mo", "4c", 0.124, 0.25, 0.6709], ["O", "4c", 0.1324, 0.25, 0.0653], ["O", "4c", 0.3151, 0.25, 0.5629], ["O", "4c", 0.4536, 0.25, 0.9517], ["O", "8d", 0.1141, 0.0133, 0.7806], ["H", "4c", 0.2465, 0.25, 0.0229]], "relaxed_in": "r²SCAN", "starting_structure": "a measured one from the Crystallography Open Database"}, "values": {"electronic_permittivity": 3.08, "refractive_index": 1.76, "principal_refractive_indices": [1.717, 1.765, 1.782], "birefringence": 0.066, "reflectance_below_the_gap": 0.075, "electronic_polarisability_Å3_per_formula_unit": 10.8, "electronic_permittivity_tensor": [[3.18, 0, 0], [0, 2.95, 0], [0, 0, 3.12]], "born_charges_e": [{"site": "Na", "mean": 1.2, "tensor": [[1.02, 0, 0], [0, 1.36, 0], [-0.23, 0, 1.23]]}, {"site": "Zn", "mean": 2.53, "tensor": [[2.56, -0.42, 0.1], [0.35, 2.34, -0.69], [-0.07, -0.59, 2.67]]}, {"site": "Mo", "mean": 3.87, "tensor": [[4.14, 0, -0.19], [0, 3.53, 0], [-0.24, 0, 3.92]]}, {"site": "O1", "mean": -1.57, "tensor": [[-1.79, 0, 0.03], [0, -1.56, 0], [0.14, 0, -1.35]]}, {"site": "O2", "mean": -1.92, "tensor": [[-2.98, 0, 1.23], [0, -1.12, 0], [1.22, 0, -1.65]]}, {"site": "O3", "mean": -1.52, "tensor": [[-2.27, 0, 1.2], [0, -0.67, 0], [1.01, 0, -1.63]]}, {"site": "O4", "mean": -1.6, "tensor": [[-0.89, -0.11, 0.2], [-0.13, -2.06, 1.04], [0.25, 1.04, -1.83]]}, {"site": "H", "mean": 0.61, "tensor": [[1.11, 0, -0.35], [0, 0.24, 0], [-0.32, 0, 0.48]]}]}, "ground_state": {"method": "r²SCAN", "program": "dft", "energy_above_hull_meV_per_atom": 0, "magnetic_order": "none"}, "run_times": {"this_property": ["HSE06 single point (36 atoms, 8 k-points): 23 s on 16 vCPUs (AMD EPYC).", "HSE06 DFPT permittivity and Born charges with their ground state (36 atoms, 8 k-points, further k-points of its own for the field's response): 3.1 min on 16 vCPUs (Intel Xeon).", "Together these used 57 vCPU-minutes."]}}